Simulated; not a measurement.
{"property": "binding of a point defect to a dislocation", "host": "AlAs", "host_structure": "zinc-blende", "dislocation": "perfect 60° dislocation", "burgers_vector": "1/2⟨110⟩, 4.02 Å long", "line": "⟨110⟩", "glide_plane": "{111}", "core": "As core", "form": "glide set, with a 5/7 ring and a single period (rings as seen along the line)", "defect": "N in place of As", "series": ["Substitutes for As, and its vacancy, at the perfect 60° dislocation (As core) in AlAs, by defect", "N in place of As at the dislocations of AlAs, by dislocation"], "definition": "The defect's energy in the perfect crystal less that at its best place found at the core, each over the same cell without it, so that a positive value means attraction. The defect is defined by the atoms added and removed, and may take any shape. The main value has the Fermi level at the middle of each method's own gap, and on each side the charge that HSE06 makes stable there, among those found. The cores' own bands keep their filling.", "cell": "A periodic cell of 576 atoms, 16.1 Å long along the line, has two straight dislocations of opposite sign. Each lies 20 Å from the nearest other, and the cell was strained to cancel its mean stress, except along the line. They were begun undissociated, and the cell is too small for widely split partials. The two cores are chemically unlike, and can carry opposite charges, which shifts each one's electrostatic potential. One dislocation takes the defect.", "method": "Plane-wave PAW DFT in our DFT code, at 0 K, with no vibrations or spin–orbit coupling. Every run has a cutoff of 330 eV (the middle of its fade, and below the program's default for many elements), with our DFT code's larger frozen core for As, and Gaussian smearing of 0.01 eV. r²SCAN relaxed the structures, at its own lattice. The values in HSE06 and a dielectric-dependent r²SCAN hybrid (12.1% exact exchange, which is 1/ε∞ in r²SCAN) are single points on those. Each supercell's energy follows our DFT code's search for lower electronic states, magnetic ones included. The reference is a perfect supercell of 576 atoms with the same length along the line. Forces are under 0.02 eV/Å, at the k-point (¼, ¼, ¼). Charged cells have Kumagai and Oba's correction, with r²SCAN's static permittivity (a mean of 10.3), and the two cells are aligned by the potential at the atoms farthest from the cores. A charge counts only where our own test finds its carriers bound to the defect, and not spread through the cell or along a core. A carrier that only a hybrid's own relaxation would trap is missed.", "search": "At the core the learned potential PET-MAD made 57 relaxations, from unlike sites and from random leaps. At each charge of the main search another learned potential relaxed 37 starts. DFT relaxed 31 structures: the lowest of those and some sites picked for their strain or bonding, and at other charges its own lowest and some with a bond opened. The perfect crystal was searched likewise, with 4 in DFT.", "known_errors": "This kind of calculation missed its small check against measurements. In Si, r²SCAN binds neutral O 44% and neutral B 90% more strongly than measured, and neutral Au 53% more weakly, though measurements average over sites. A weaker check of sites, mostly against images of nitride alloys, passed with 9 of 10: in eight cases in GaN, AlN and diamond (four from one experiment) r²SCAN puts the solute on the observed side of the core, as its size alone would, and in GaN it picks the dislocation that gathers more Al, but not the one that gathers more Mg. Binding energies in other hosts, and the charge levels, are unchecked. In 15 repeats, a cell with 1.8 times the atoms changed r²SCAN's binding by 0.025 eV (3%) on average, and by up to 0.08 eV (20%) for a charged dopant in GaAs. In 5, a longer line changed it by 0.016 eV (1%) on average. In 29 random cases, two searches from different seeds, one twice as wide and neither with exchanges of atoms, gave main values within 0.05 eV in 25. For a vacancy and an interstitial in SiC they differed by 0.6 and 0.7 eV (19 and 66%). In 6 cases the energy at some charge differed by over 0.1 eV, so the other charges and the levels are less sure. On 67 bindings in 14 semiconductors, r²SCAN in VASP differed by 0.024 eV (2%) on average, and at most by 0.18 eV (43%), for Cu in InP. That leaves out five in which VASP ended in another spin state, and those in which it gave no value. In 58 tests of r²SCAN, PBEsol and RPBE on small cells, these settings gave forces within 0.5% of those at 600 eV with the default cores.", "charge": {"at_the_core": 0, "in_the_perfect_crystal": 0}, "binding_energy_eV": {"r²SCAN": 1.33, "HSE06": 1.33, "dielectric-dependent r²SCAN hybrid": 1.38}, "agreement": "All find attraction. They span 0.05 eV, or 4% of their mean size.", "by_charge": {"+2": {"r²SCAN at the core": "4 Al at 1.93–1.96 Å, 0.0 μB", "r²SCAN in the perfect crystal": "leaves holes in a band"}, "+1": {"r²SCAN at the core": "4 Al at 1.94–2.01 Å, 1.0 μB", "r²SCAN in the perfect crystal": "not calculated"}, "0": {"r²SCAN at the core": "4 Al at 1.95–2.00 Å, 0.0 μB", "r²SCAN in the perfect crystal": "4 Al at 2.02–2.03 Å, 0.0 μB", "binding_eV": {"r²SCAN": 1.33, "HSE06": 1.33}}, "−1": {"r²SCAN at the core": "3 Al at 1.82–1.84 Å, 1.0 μB, but not stable while the clean core is neutral, so the core itself may hold these carriers", "r²SCAN in the perfect crystal": "not calculated"}, "−2": {"r²SCAN at the core": "3 Al at 1.81–1.83 Å, 0.0 μB, but not stable while the clean core is neutral, so the core itself may hold these carriers", "r²SCAN in the perfect crystal": "leaves electrons in a band"}}, "charge_levels": {"about": "Transitions between the charges that count, in eV above the perfect crystal's valence edge, so with no shallow, hydrogen-like ones. HSE06 has only the charges that r²SCAN makes stable, or nearly so, in or near its gap, at the core or in the crystal. The core's are given only within the window in which the clean core stays neutral, as judged by the clean array's bands and by opening or forming a bond to trap two carriers, with like trials of one. Here it's narrowed by a deeper trap, which separate runs found by relaxing a guest's charged form without the guest.", "r²SCAN": {"crystal's_gap": 1.81, "in_the_perfect_crystal": "none found", "window": [0.59, 1.35], "at_the_core": {"+2/0": 0.73}, "binding_eV_with_the_Fermi_level_at_the_window's_ends": [1.6, 1.33]}, "HSE06": {"crystal's_gap": 2.09, "in_the_perfect_crystal": "none found", "window": [0.83, 1.65], "at_the_core": {"+2/0": 0.98}, "binding_eV_with_the_Fermi_level_at_the_window's_ends": [1.62, 1.33]}}, "by_place": {"about": "r²SCAN's binding at each unlike place that it relaxed, with the charge 0 there and in the perfect crystal.", "columns": ["x from the core's middle (Å)", "y", "the clean site's volume (% over the crystal's)", "nearest atoms", "binding (eV)"], "rows": [[-0.9, -3.5, -7.6, "4 Al at 1.95–2.00 Å", 1.33], [-1.9, -0.4, -4.3, "3 Al at 1.82–1.83 Å", 1.07], [2.4, -3.5, -5.3, "4 Al at 1.95–2.01 Å", 0.91], [4.4, -0.3, -1.8, "3 Al at 1.83–1.85 Å", 0.65], [-1.8, -0.4, -4.3, "3 Al at 1.82–1.84 Å", 0.55], [-1.5, -0.4, -4.3, "3 Al + 1 As at 1.94–2.18 Å", 0.22], [0.8, -0.6, 8.5, "2 Al + 1 As at 1.85–1.91 Å", 0.14], [10.3, 9.9, 0.0, "4 Al at 2.01–2.03 Å", 0.0, "between the dislocations"]]}, "structures_in_r²SCAN": {"about": "Of the main states. Atoms are given in Å from the guest, with z along the line, and at the core y normal to {111}. The crystal's nearest neighbours are 2.46 Å apart. A Löwdin charge depends on its basis, and suits only a comparison of the two places.", "clean_core": {"period_ang": 4.02, "in_8.03_ang_of_line": {"rings_of_3_4_5_or_7_atoms": {"5": 2, "7": 6}, "atoms_without_their_four_usual_neighbours": {"As bonded to 2 Al and 1 As": 2, "As bonded to 3 Al and 1 As": 2}}, "shortest_and_longest_bonds_ang": {"Al–As": [2.38, 2.6], "As–As": [2.46, 2.46]}, "least_and_greatest_bond_angle_deg": [81, 135]}, "at_the_core": {"ang_from_the_core's_middle": 3.7, "side": "the extra half-plane's (compressed)", "clean_site's_Voronoi_volume_percent_over_the_crystal's": -7.6, "clean_site's_neighbours": {"Al": 4}, "electron's_potential_energy_at_the_clean_site_over_the_far_atoms'_eV": 0.43, "nearest_atoms": "4 Al at 1.95–2.00 Å", "ang_off_its_site": 0.08, "host_atoms_that_moved_over_0.3_bonds": 0, "Lowdin_charge_e": -0.97, "moment_added_to_the_cell_muB": 0.0, "atoms": ["N 0.00 0.00 0.00", "Al -0.89 0.71 -1.58", "Al 0.00 -1.95 -0.04", "Al 1.80 0.78 -0.19", "Al -0.80 0.68 1.71", "As -0.50 3.13 -1.55", "As 3.16 0.11 1.71", "As 1.61 3.22 -0.32", "As -3.25 0.17 -1.77", "As -2.23 -2.98 0.04", "As 1.08 -3.05 1.86", "As 1.09 -3.05 -2.01", "As -3.19 0.19 2.10", "As -0.06 0.00 -3.83", "As 3.18 0.13 -2.19", "As -0.44 3.09 2.32", "As -0.05 -0.02 3.93"]}, "in_the_perfect_crystal": {"nearest_atoms": "4 Al at 2.02–2.03 Å", "ang_off_its_site": 0.0, "host_atoms_that_moved_over_0.3_bonds": 0, "Lowdin_charge_e": -0.94, "moment_added_to_the_cell_muB": 0.0, "relaxation_volume_from_the_cell's_pressure_ang3": -34.7, "atoms": ["N 0.00 0.00 0.00", "Al 0.00 -2.02 0.00", "Al 1.91 0.67 0.00", "Al -0.95 0.67 1.66", "Al -0.95 0.67 -1.66", "As 3.36 0.00 -1.94", "As 1.11 -3.17 -1.94", "As -1.12 3.16 -1.95", "As 3.36 0.00 1.94", "As 1.11 -3.17 1.94", "As -1.12 3.16 1.95", "As -3.35 0.00 -1.95", "As -3.35 0.00 1.95", "As 2.24 3.16 0.00", "As -2.23 -3.17 0.00", "As -0.01 0.00 -3.90", "As -0.01 0.00 3.90"]}}, "run_times": ["r²SCAN relaxation of the host alone in the dipole's cell, with a search for lower electronic states, in our DFT code (576 atoms): 31 s on one H100.", "a search of a defect's sites and shapes, with the learned potential PET-MAD, 2 runs (576 atoms): 188 to 300 s each on 16 vCPUs (AMD EPYC, AMD EPYC 9755).", "r²SCAN relaxation of the defect in the dipole's cell, with a search for lower electronic states, in our DFT code, 31 runs (576 atoms): 30 to 95 s each on one H100.", "relaxations with a learned potential, and not DFT, 8 runs (576 atoms): 4 to 18 s each on one shared H100.", "r²SCAN relaxation of the host after the guest has left, in the dipole's cell, with a search for lower electronic states, in our DFT code, 6 runs (576 atoms): 31 to 44 s each on one H100.", "HSE06 single point of the defect in the dipole's cell, with a search for lower electronic states, in our DFT code, 3 runs (576 atoms): 53 to 54 s each on one H100.", "HSE06 single point of the host alone in the dipole's cell, with a search for lower electronic states, in our DFT code (576 atoms): 49 s on one H100.", "r²SCAN relaxation of carriers that the clean core traps, in the dipole's cell, with a search for lower electronic states, in our DFT code, 8 runs (576 atoms): 31 to 216 s each on one H100.", "HSE06 single point of carriers that the clean core traps, in the dipole's cell, with a search for lower electronic states, in our DFT code, 2 runs (576 atoms): 49 to 68 s each on one H100.", "dielectric-dependent r²SCAN hybrid single point of the defect in the dipole's cell, with a search for lower electronic states, in our DFT code (576 atoms): 81 s on one H100.", "dielectric-dependent r²SCAN hybrid single point of the host alone in the dipole's cell, with a search for lower electronic states, in our DFT code (576 atoms): 70 s on one H100.", "r²SCAN relaxation of the host alone in the perfect supercell, with a search for lower electronic states, in our DFT code (576 atoms): 24 s on one H100.", "r²SCAN relaxation of the defect in the perfect supercell, with a search for lower electronic states, in our DFT code, 4 runs (576 atoms): 28 to 41 s each on one H100.", "HSE06 single point of the defect in the perfect supercell, with a search for lower electronic states, in our DFT code (576 atoms): 51 s on one H100.", "HSE06 single point of the host alone in the perfect supercell, with a search for lower electronic states, in our DFT code (576 atoms): 50 s on one H100.", "dielectric-dependent r²SCAN hybrid single point of the defect in the perfect supercell, with a search for lower electronic states, in our DFT code (576 atoms): 73 s on one H100.", "dielectric-dependent r²SCAN hybrid single point of the host alone in the perfect supercell, with a search for lower electronic states, in our DFT code (576 atoms): 72 s on one H100."]}